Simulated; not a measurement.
{"formula": "LaAl4", "space_group": "I4/mmm", "property": "Bader charges", "method": {"name": "r²SCAN, with Bader's analysis of the density", "program": "our DFT code", "known_error": "In our tests on over 100 crystals, our DFT code's and VASP's mean charges of an element differed by 0.01 e in the median, and by about 0.3 e at most, in perchlorates, where our DFT code's match a calculation with all the electrons."}, "notes": ["Sites are numbered by element in the order of the structure's list, and are given only where an element's atoms differ by 0.05 e or more.", "A Bader charge is not an oxidation state: in a salt it's usually smaller, and in an alloy it also counts how the atoms share the space.", "Our own script averages the atoms' charges, and gives any maximum of the density on a bond between two like atoms of a non-metal or metalloid to those atoms.", "Electrons between the atoms, as in an electride, count as an atom's unless the density has a maximum there."], "structure": {"cell": {"a": 4.351, "c": 11.198}, "sites": [["La", "2a", 0, 0, 0], ["Al", "4d", 0, 0.5, 0.25], ["Al", "4e", 0, 0, 0.3853]], "relaxed_in": "r²SCAN", "starting_structure": "a calculated one from the Materials Project"}, "values": {"mean_charges_e": {"La": 1.32, "Al": -0.33}, "charges_of_unlike_sites_e": {"Al1": 0.0, "Al2": -0.66}, "mean_basin_volumes_Å3": {"La": 24.0, "Al": 20.5}}, "ground_state": {"method": "r²SCAN", "program": "our DFT code", "energy_above_hull_meV_per_atom": 5, "magnetic_order": "none"}, "run_times": {"this_property": ["Our DFT code, r²SCAN single point with Bader charges (5 atoms, 864 k-points): 7 s on 4 vCPUs (AMD EPYC)."]}}